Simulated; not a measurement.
{"material": "ZrO2 with Ge on 6.25% of the cation sites, as a (111) film at +2% biaxial strain", "wanted": "its permittivity, stiffness and piezoelectric constants", "series": ["Fluorite oxides with 2 Ge on cation sites, in a cell of 32 formula units, as a (111) film at +2% strain: the host changes", "ZrO2 with 2 X on cation sites, in a cell of 32 formula units, as a (111) film at +2% strain: the element X changes", "ZrO2 with 2 Ge on cation sites, in a cell of 32 formula units, as a (111) film: the strain changes", "ZrO2 with n Ge on cation sites, in a cell of 32 formula units, as a (111) film at +2% strain: the number n changes"], "method": "Plane-wave PAW DFT in our DFT code, at 0 K, in a neutral periodic cell of 32 formula units, Zr30Ge2O64, with a smooth cutoff centred at 570 eV (510 in HSE06). Structures were searched with the learned potential PET-MAD, and relaxed on the forces of r²SCAN+rVV10. The cations are in one fixed quasi-random arrangement. The search for the tetragonal phase leans against forms in which Hf and Zr lose their eighth bond, so such a form can lie lower. The film is a bulk cell with no surfaces, whose plane is held at this strain from the same composition's stress-free polar phase (positive is tensile). It can stretch and shear out of that plane. The other phases are clamped to that plane, each in the lowest of the orientations that fit it best. One that wasn't found may last in an orientation that fits less well. Values in r²SCAN, PBEsol and LDA are each relaxed again in that functional, on its own lattice. Gaps are between the last filled and the first empty level on four k-points that include Γ, after a search for lower electronic states, and HSE06's are on the r²SCAN+rVV10 structures. Optical permittivities and Born charges are by perturbation theory, on k-points that our DFT code refines. The ions' harmonic response, the stiffness and the Berry phases are by finite differences on the k-point (¼, ¼, ¼).", "definitions": "Permittivities are relative and at fixed strain, stiffnesses are at fixed field, and piezoelectric constants are the proper ones. All are those of one domain, with no part from moving walls, hopping defects or a change of phase. Axes 1, 2 and 3 are x, y and z, which lie along or near each cell's a, b and c. In the polar phase a is the long axis, and c points along the polarisation as counted from the fluorite structure. The tetragonal phase has a cell like the fluorite's, and its fourfold axis is that of its largest shift, which is usually a. d33f is along the normal of the film, with the plane across it clamped. A mean is a third of the trace. Stiffnesses are the slopes of the stress in the strained state, and C13 is that of σ3. The effective polar frequency is that at which one vibration with all the Born charges' strength would give the ions' part of the permittivity. The shifts are means along axis 3, for a field or a strain along it, and linearity is tested only there. Coordinations are Hoppe's effective ones.", "known_errors": ["Mean errors of r²SCAN+rVV10 against measurements at room temperature, with marks that were set beforehand: monoclinic and polar fluorites' static permittivity, 17% on 4 values (mark 25%); bulk yttria-stabilised zirconia's static permittivity, 21% on 4 values (mark 20%) and 44% on 1 change with doping, which misses; doped tetragonal and cubic films' static permittivity, 41% on 6 values (mark 25%), which misses; yttria-stabilised zirconia's optical permittivity, 9% on 1 value (mark 10%).", "For HfO2 and its alloys alone, the sizes were off by these amounts: static permittivity −31 to +145% (8 values).", "For ZrO2 and its alloys alone, the sizes were off by these amounts: static permittivity −11 to +27% (6 values); optical permittivity +9% (1 value).", "Laboratories differ by up to about half on these permittivities. Stiffnesses, piezoelectric constants, strained films and uncompensated vacancies weren't checked against measurements.", "Against denser k-meshes, in one or two doped cells, the semilocal permittivities, stiffnesses and e33 moved by 0.2% at most, and the shears' e by under 2%, but the one k-point splits tetragonal HfO2's two equal principal values by up to 6%.", "In 16 polar cells VASP, along our DFT code's patterns of shifts, differed on average by 2.9% in the ions' part of ε33, 3.7% in e33 and 0.6% in C33.", "In 3 doped hafnias, the standard deviation between two or three quasi-random arrangements was 0 to 2% in the monoclinic phase's mean static permittivity, 1 to 5% in the polar one's, 18 to 39% in the tetragonal one's and 7 to 43% in e33.", "In 5 doped zirconias, the standard deviation between two or three quasi-random arrangements was 0 to 1% in the monoclinic phase's mean static permittivity, 1 to 10% in the polar one's, 2 to 7% in the tetragonal one's and 3 to 32% in e33."], "doubts": ["Some of these results are doubtful; see the notes after them."], "phases": {"polar orthorhombic (Pca2₁)": {"mean_static_permittivity": {"r²SCAN+rVV10": 30.7, "r²SCAN": 32.4, "PBEsol": 32.0, "LDA": 29.9}, "static_permittivity_normal_to_the_film": {"r²SCAN+rVV10": 32.1, "r²SCAN": 33.5, "PBEsol": 33.5, "LDA": 31.9}, "static_permittivity_11_22_33": {"r²SCAN+rVV10": [20.5, 33.3, 38.5], "r²SCAN": [20.6, 35.8, 40.8], "PBEsol": [21.8, 34.9, 39.4], "LDA": [21.0, 31.7, 37.1]}, "mean_optical_permittivity": {"r²SCAN+rVV10": 4.97, "r²SCAN": 4.94, "PBEsol": 5.43, "LDA": 5.42}, "e33_C_per_m2": {"r²SCAN+rVV10": -2.12, "r²SCAN": -2.18, "PBEsol": -2.1, "LDA": -2.13}, "e31_C_per_m2": {"r²SCAN+rVV10": -2.83, "r²SCAN": -3.36, "PBEsol": -2.81, "LDA": -2.05}, "e32_C_per_m2": {"r²SCAN+rVV10": -2.46, "r²SCAN": -2.56, "PBEsol": -2.46, "LDA": -2.41}, "e15_C_per_m2": {"r²SCAN+rVV10": -0.45, "r²SCAN": -0.52, "PBEsol": -0.46, "LDA": -0.3}, "e24_C_per_m2": {"r²SCAN+rVV10": 1.02, "r²SCAN": 1.03, "PBEsol": 1.02, "LDA": 1.1}, "d33f_pm_per_V": {"r²SCAN+rVV10": 1.89, "r²SCAN": 2.49, "PBEsol": 2.22, "LDA": 2.64}, "C11_C22_C33_GPa": {"r²SCAN+rVV10": [240, 355, 367], "r²SCAN": [198, 344, 357], "PBEsol": [237, 342, 353], "LDA": [292, 364, 375]}, "C23_C13_C12_GPa": {"r²SCAN+rVV10": [121, 66, 89], "r²SCAN": [116, 46, 72], "PBEsol": [118, 69, 89], "LDA": [128, 95, 114]}, "C44_C55_C66_GPa": {"r²SCAN+rVV10": [72, 25, 75], "r²SCAN": [69, 2, 64], "PBEsol": [69, 22, 74], "LDA": [73, 38, 86]}, "gap_eV": {"r²SCAN+rVV10": 4.35, "r²SCAN": 4.38, "PBEsol": 3.74, "LDA": 3.75, "HSE06": 5.49}, "lattice_constants_A": {"r²SCAN+rVV10": [5.346, 5.074, 5.088], "r²SCAN": [5.366, 5.087, 5.1], "PBEsol": [5.329, 5.064, 5.076], "LDA": [5.277, 5.029, 5.038]}, "what_explains_them_in_r²SCAN+rVV10": {"angles_deg": [91.7, 91.5, 91.4], "volume_per_cation_site_A3": 34.47, "density_g_per_cm3": 5.881, "by_element": {"Ge": {"coordination": 5.5, "bond_A": 1.915, "bader_charge_e": 2.52, "mean_born_charge_e": 4.46, "shift_against_O_pm_per_MV_per_cm": 0.72, "shift_against_O_pm_per_percent_of_strain": -0.33}, "Zr": {"coordination": 6.3, "bond_A": 2.136, "bader_charge_e": 2.69, "mean_born_charge_e": 5.36, "shift_against_O_pm_per_MV_per_cm": 1.54, "shift_against_O_pm_per_percent_of_strain": -1.49}, "O": {"coordination": 3.1, "bond_A": 2.116, "bader_charge_e": -1.34, "mean_born_charge_e": -2.65}}, "mean_stress_in_the_plane_GPa": 4.3, "anions'_mean_polar_shift_A": 0.198, "effective_polar_frequency_per_cm": 266, "ions'_part_of_the_permittivity_33": {"linear": 33.4, "between fields of ±1 MV/cm": 33.8}, "with_the_ions_clamped": {"e33_C_per_m2": 0.52, "C33_GPa": 425}, "ions'_part_of_e33_C_per_m2": {"linear": -2.65, "between strains of ±0.5%": -2.65}}}, "tetragonal (P4₂/nmc)": {"orientation": "It has its fourfold axis at about 55° to the film's normal.", "mean_static_permittivity": {"r²SCAN+rVV10": 36.1, "r²SCAN": 35.5, "PBEsol": 37.3, "LDA": 39.2}, "static_permittivity_normal_to_the_film": {"r²SCAN+rVV10": 28.0, "r²SCAN": 28.0, "PBEsol": 29.7, "LDA": 29.3}, "static_permittivity's_principal_values": {"r²SCAN+rVV10": [19.2, 34.0, 55.0], "r²SCAN": [19.4, 33.4, 53.6], "PBEsol": [20.6, 35.7, 55.5], "LDA": [20.4, 36.4, 60.8]}, "mean_optical_permittivity": {"r²SCAN+rVV10": 4.98, "r²SCAN": 4.95, "PBEsol": 5.44, "LDA": 5.44}, "gap_eV": {"r²SCAN+rVV10": 4.64, "r²SCAN": 4.64, "PBEsol": 4.09, "LDA": 4.13, "HSE06": 5.79}, "lattice_constants_A": {"r²SCAN+rVV10": [5.253, 5.09, 5.12], "r²SCAN": [5.27, 5.099, 5.134], "PBEsol": [5.231, 5.078, 5.111], "LDA": [5.178, 5.045, 5.07]}, "share_of_Hf_and_Zr_with_eight_bonds_of_those_that_vacancies_allow": {"r²SCAN+rVV10": 0.6, "r²SCAN": 0.4, "PBEsol": 0.47, "LDA": 0.8}, "what_explains_them_in_r²SCAN+rVV10": {"angles_deg": [91.2, 92.2, 92.3], "volume_per_cation_site_A3": 34.16, "density_g_per_cm3": 5.934, "by_element": {"Ge": {"coordination": 4.0, "bond_A": 1.796, "bader_charge_e": 2.48, "mean_born_charge_e": 3.9, "shift_against_O_pm_per_MV_per_cm": 0.72}, "Zr": {"coordination": 6.3, "bond_A": 2.14, "bader_charge_e": 2.69, "mean_born_charge_e": 5.38, "shift_against_O_pm_per_MV_per_cm": 1.7}, "O": {"coordination": 3.0, "bond_A": 2.101, "bader_charge_e": -1.34, "mean_born_charge_e": -2.64}}, "mean_stress_in_the_plane_GPa": 3.2, "anions'_mean_tetragonal_shift_along_a_b_c_A": [0.32, 0.0, 0.07], "effective_polar_frequency_per_cm": 241, "ions'_part_of_the_permittivity_33": {"linear": 38.3, "between fields of ±1 MV/cm": 38.7}}}, "monoclinic (P2₁/c)": {"orientation": "It has its long axis (when stress-free) at about 55° to the film's normal, its twofold axis at about 55° to the film's normal and the normal within its obtuse angle.", "mean_static_permittivity": {"r²SCAN+rVV10": 21.1, "r²SCAN": 21.5, "PBEsol": 22.0, "LDA": 20.8}, "static_permittivity_normal_to_the_film": {"r²SCAN+rVV10": 21.6, "r²SCAN": 21.8, "PBEsol": 22.4, "LDA": 21.2}, "static_permittivity's_principal_values": {"r²SCAN+rVV10": [17.7, 22.3, 23.4], "r²SCAN": [17.7, 22.8, 24.0], "PBEsol": [18.2, 23.4, 24.5], "LDA": [17.5, 21.9, 23.0]}, "mean_optical_permittivity": {"r²SCAN+rVV10": 5.0, "r²SCAN": 4.96, "PBEsol": 5.45, "LDA": 5.44}, "gap_eV": {"r²SCAN+rVV10": 4.0, "r²SCAN": 4.01, "PBEsol": 3.41, "LDA": 3.45, "HSE06": 5.11}, "lattice_constants_A": {"r²SCAN+rVV10": [5.158, 5.305, 4.968], "r²SCAN": [5.185, 5.313, 4.981], "PBEsol": [5.145, 5.3, 4.954], "LDA": [5.091, 5.266, 4.917]}, "what_explains_them_in_r²SCAN+rVV10": {"angles_deg": [90.4, 95.2, 90.9], "volume_per_cation_site_A3": 33.85, "density_g_per_cm3": 5.988, "by_element": {"Ge": {"coordination": 5.7, "bond_A": 1.936, "bader_charge_e": 2.51, "mean_born_charge_e": 4.5, "shift_against_O_pm_per_MV_per_cm": 0.56}, "Zr": {"coordination": 6.6, "bond_A": 2.136, "bader_charge_e": 2.68, "mean_born_charge_e": 5.31, "shift_against_O_pm_per_MV_per_cm": 0.65}, "O": {"coordination": 3.3, "bond_A": 2.117, "bader_charge_e": -1.33, "mean_born_charge_e": -2.63}}, "mean_stress_in_the_plane_GPa": -1.3, "effective_polar_frequency_per_cm": 339, "ions'_part_of_the_permittivity_33": {"linear": 17.7, "between fields of ±1 MV/cm": 17.7}}}}, "changes": {"from": "ZrO2 with Ge on 6.25% of the cation sites, as a (111) film at 0% biaxial strain", "the polar phase's static permittivity normal to the film": {"r²SCAN+rVV10": 4.2, "r²SCAN": 4.6, "PBEsol": 4.7, "LDA": 5.4, "methods_agree_on_the_sign": "yes"}, "the polar phase's e33, in C/m²": {"r²SCAN+rVV10": -0.13, "r²SCAN": -0.34, "PBEsol": -0.23, "LDA": -0.07, "methods_agree_on_the_sign": "yes"}, "the polar phase's d33 with its plane clamped, in pm/V": {"r²SCAN+rVV10": 5.65, "r²SCAN": 6.72, "PBEsol": 5.95, "LDA": 5.11, "methods_agree_on_the_sign": "yes"}, "the tetragonal phase's static permittivity normal to the film, with its fourfold axis at about 55° to the film's normal": {"r²SCAN+rVV10": -12.3, "r²SCAN": -16.3, "PBEsol": -11.9, "LDA": -5.3, "methods_agree_on_the_sign": "yes"}}, "r²SCAN+rVV10_structure_of_the_polar_phase": {"cell_A": [[10.69, -0.14, -0.166], [-0.114, 10.146, -0.166], [-0.114, -0.14, 10.174]], "fractional_positions": {"Ge": "0.9665 0.0030 0.9924; 0.7774 0.5105 0.7397", "Zr": "0.9846 0.9873 0.4984; 0.0117 0.7668 0.7589; 0.0156 0.7576 0.2429; 0.9770 0.4898 0.9938; 0.9933 0.4938 0.5000; 0.0124 0.2460 0.7353; 0.0136 0.2508 0.2444; 0.7627 0.9964 0.7513; 0.7675 0.0004 0.2447; 0.7367 0.7483 0.9938; 0.7370 0.7594 0.4993; 0.7705 0.4948 0.2567; 0.7280 0.2640 0.9992; 0.7419 0.2668 0.5118; 0.4908 0.9876 0.0017; 0.4897 0.9898 0.5011; 0.5080 0.7478 0.7458; 0.5172 0.7512 0.2476; 0.4764 0.4859 0.0067; 0.4857 0.4943 0.5042; 0.5102 0.2533 0.7470; 0.5196 0.2581 0.2564; 0.2694 0.9968 0.7550; 0.2715 0.9945 0.2517; 0.2381 0.7553 0.0075; 0.2342 0.7595 0.5054; 0.2577 0.4985 0.7533; 0.2621 0.4893 0.2535; 0.2319 0.2469 0.0010; 0.2414 0.2559 0.5002", "O": "0.8542 0.8676 0.8760; 0.8875 0.8614 0.6243; 0.8570 0.8615 0.3687; 0.9122 0.8804 0.1176; 0.9206 0.6040 0.8273; 0.8176 0.5962 0.5845; 0.9320 0.6005 0.3381; 0.8261 0.6068 0.0922; 0.8231 0.3911 0.8720; 0.8958 0.3711 0.6295; 0.8640 0.3594 0.3762; 0.8874 0.3586 0.1199; 0.9304 0.1010 0.8428; 0.8354 0.1110 0.5966; 0.9328 0.0966 0.3333; 0.8230 0.0977 0.0723; 0.6053 0.8789 0.8716; 0.6405 0.8975 0.6204; 0.6105 0.8908 0.3721; 0.6506 0.8834 0.1206; 0.6801 0.6368 0.8197; 0.5711 0.6626 0.5726; 0.6802 0.6526 0.3287; 0.5725 0.6513 0.0745; 0.5801 0.3638 0.8974; 0.6529 0.4024 0.6506; 0.6149 0.3914 0.3911; 0.6382 0.3930 0.1364; 0.6763 0.1492 0.8308; 0.5797 0.1613 0.5773; 0.6873 0.1578 0.3343; 0.5772 0.1481 0.0905; 0.3533 0.8609 0.8780; 0.3902 0.8641 0.6291; 0.3604 0.8603 0.3793; 0.4016 0.8609 0.1271; 0.4250 0.5969 0.8363; 0.3250 0.6032 0.5876; 0.4317 0.5929 0.3312; 0.3191 0.5949 0.0875; 0.3372 0.3672 0.8806; 0.3923 0.3657 0.6297; 0.3623 0.3611 0.3791; 0.3874 0.3523 0.1304; 0.4310 0.0987 0.8379; 0.3304 0.1012 0.5861; 0.4352 0.0986 0.3351; 0.3219 0.0895 0.0772; 0.0926 0.8999 0.9030; 0.1375 0.8930 0.6377; 0.1089 0.8871 0.3855; 0.1610 0.8645 0.1490; 0.1718 0.6597 0.8320; 0.0728 0.6564 0.5873; 0.1792 0.6484 0.3369; 0.0714 0.6451 0.0789; 0.0891 0.3859 0.8687; 0.1434 0.3888 0.6210; 0.1116 0.3876 0.3726; 0.1373 0.3782 0.1223; 0.1784 0.1560 0.8208; 0.0792 0.1514 0.5710; 0.1832 0.1552 0.3239; 0.0677 0.1299 0.0761"}}, "notes_on_the_results": {"doubts": ["In r²SCAN+rVV10 and r²SCAN the polar cell lies 26 to 30% of the way from the pure phase to the tetragonal phase, so its piezoelectric constants can be far from an undistorted one's.", "In r²SCAN+rVV10, r²SCAN and PBEsol the tetragonal cell has distorted with the cell's own period, and only 40 to 60% of the Hf and Zr that could have eight bonds keep them. That can halve its permittivity. The other methods are in a less distorted form."]}, "run_times": ["one phase's search with PET-MAD, and its r²SCAN+rVV10 relaxations in our DFT code, 3 runs (96 atoms): 198 to 278 s each on 4 vCPUs (AMD EPYC).", "one phase's search with PET-MAD, and its r²SCAN+rVV10 relaxations in our DFT code, 3 runs (96 atoms): 180 to 266 s each on 8 vCPUs (AMD EPYC).", "one phase's r²SCAN+rVV10 relaxations in our DFT code as a clamped film, with starts and steps from PET-MAD, 3 runs (96 atoms): 260 to 312 s each on 8 vCPUs (AMD EPYC).", "r²SCAN+rVV10 relaxations and responses to fields and strains, for 3 phases, in our DFT code (96 atoms): 3,980 s on 16 vCPUs (AMD EPYC).", "the phases relaxed again in r²SCAN, in our DFT code, with steps from PET-MAD (96 atoms): 248 s on 8 vCPUs (AMD EPYC).", "r²SCAN relaxations and responses to fields and strains, for 3 phases, in our DFT code (96 atoms): 1,639 s on 16 vCPUs (AMD EPYC).", "the phases relaxed again in PBEsol, in our DFT code, with steps from PET-MAD (96 atoms): 155 s on 8 vCPUs (AMD EPYC).", "PBEsol relaxations and responses to fields and strains, for 3 phases, in our DFT code (96 atoms): 1,863 s on 16 vCPUs (AMD EPYC).", "the phases relaxed again in LDA, in our DFT code, with steps from PET-MAD (96 atoms): 197 s on 8 vCPUs (AMD EPYC).", "LDA relaxations and responses to fields and strains, for 3 phases, in our DFT code (96 atoms): 1,206 s on 16 vCPUs (AMD EPYC).", "HSE06 single points in our DFT code, with a search for lower electronic states (96 atoms): 22 s on one H200."]}